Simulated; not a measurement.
{"formula": "YbUPo4", "space_group": "Imm2", "property": "altermagnetism and spin splitting", "method": {"name": "r²SCAN+rVV10", "program": "dft", "known_error": "Its classing of a given order agreed with a second analysis for all 137 antiferromagnets in our tests, so it is as sure as the calculated order and structure."}, "notes": ["These values belong to the calculated collinear order, which may well not be the real one, and another order would have others.", "The values leave out spin–orbit coupling.", "The remaining notes are on the crystal's structure and ground state.", "One compound that might be among its lowest competing phases, U₁₁Po₂₀ (structure by analogy, space group P4, with 31 atoms in its primitive cell), went uncalculated, so the energy above the hull may be too low.", "Nearly all the compounds of Po from which the hull is built are copies of like elements' compounds, so a missing competing phase is likelier than usual.", "r²SCAN binds trivalent Yb too weakly, by about 0.6 eV for each Yb atom beyond its usual error, and divalent YbCl₂ by 0.4, in our tests against measurement. It also puts Yb's filled 4f levels too high, which narrows the gap of a compound of divalent Yb or closes it.", "A partly filled 5f shell has several states in r²SCAN, and a calculation can end in one that is up to 0.1 eV per atom above the lowest, with another gap and another ranking of the magnetic orders. In our tests, r²SCAN's volumes for metals with moments on uranium ran from 4% too small to 7% too large.", "The moments on uranium are the spins alone, without the orbital moment, which opposes the spin and is usually as large or larger. The real moments on uranium, and their order, may be quite different, and in many such metals they vanish.", "Spin–orbit coupling, which is left out, splits the 5f bands of uranium, and DFT can miss strong correlation in them, so the real states at the Fermi level may be quite different.", "r²SCAN+rVV10 can give a metal moments that are too large, or that the real one lacks, and can choose the wrong order."], "caution": "The crystal's structure or ground state is in some doubt; see the notes after the results.", "structure": {"cell": {"a": 4.324, "b": 6.333, "c": 14.592}, "sites": [["Yb", "2a", 0, 0, 0], ["U", "2a", 0, 0, 0.2814], ["Po", "2b", 0, 0.5, 0.3446], ["Po", "2b", 0, 0.5, 0.9397], ["Po", "4d", 0, 0.2539, 0.6468]], "relaxed_in": "r²SCAN+rVV10", "starting_structure": "a guess, made by putting other elements into another crystal's structure, with its cell estimated from like compounds, by learned potentials and a fit to DFT's volumes"}, "values": {"is_altermagnet": false, "largest_spin_moment_within_a_sphere_μB": 2.26}, "ground_state": {"method": "r²SCAN+rVV10", "program": "dft", "energy_above_hull_meV_per_atom": 39, "magnetic_order": "antiferromagnetic", "kind_of_order_is_decided_in_this_method": false}, "notes_on_the_results": {"notes": ["In the calculated order, spins are opposed in all of the U–U pairs at 4.32 Å. The real crystal's pattern can be another.", "It isn't an altermagnet, since a translation takes one spin's atoms to the other's, which makes the two spins' bands the same at every k-point. None of the orders that were searched is one.", "The remaining notes are on the crystal's structure and ground state.", "The magnetic order is undecided, since the lowest states are too close to rank with confidence."]}}